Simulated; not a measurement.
{"formula": "Rb3NpSn2Te6", "space_group": "C2/m", "property": "relaxed structure and formation energy", "method": {"name": "r²SCAN+rVV10", "program": "dft", "known_error": "On compounds of Pa to Cm in our tests, with or without rVV10, it missed over 50 measured formation enthalpies by 0.07 to 0.08 eV per atom and 147 volumes by 2.2% on average."}, "notes": ["A learned potential took the relaxation's first steps, and DFT finished it. No distortion of lower symmetry was looked for, except any that an order of spins or orbitals brings, so the crystal may be unstable against one.", "The values with spin–orbit coupling rest on a further run, with no atom moved and the spins started along c. All the others leave it out. With Pa to Cm we haven't tested the coupling's effect on the formation energy against measurement, and it can differ much between functionals and between programs.", "The hull is built from a list of measured and predicted phases of these elements, in the same method. Most of those were relaxed by a learned potential and then loosely by DFT, which in a few left the potential's cell as it was.", "In our tests the cohesive energies of Th to Cm missed by up to 1 eV per atom.", "The states at the Fermi level are averaged over about 0.1 eV.", "A label such as Rb1 counts that element's sites, in the structure's order.", "The formation energy is relative to bcc Rb, α-Np, grey Sn and trigonal Te.", "Our list of phases has no other structure of this formula, so none was compared.", "A partly filled 5f shell has several states in r²SCAN, and a calculation can end in one that is up to 0.1 eV per atom above the lowest, with another gap and another ranking of the magnetic orders. In our tests, r²SCAN's volumes for metals with moments on uranium, plutonium or americium ran from 6% too small to 15% too large.", "The moments on neptunium are the spins alone, without the orbital moment, which opposes the spin and is usually as large or larger. The real moments on neptunium, and their order, may be quite different, and in many such metals they vanish.", "Neptunium has no stable isotope, so this crystal is radioactive.", "r²SCAN+rVV10 can give a metal moments that are too large, or that the real one lacks, and can choose the wrong order."], "values": {"formation_energy_eV_per_atom": -0.898, "energy_above_hull_meV_per_atom": 51, "cohesive_energy_eV_per_atom": 3.34, "band_gap_eV": 0.0, "states_at_fermi_level_per_eV_per_atom": 0.34, "unenhanced_sommerfeld_coefficient_mJ_per_K2_per_mol_of_atoms": 0.81, "density_g_per_cm3": 5.51, "volume_Å3_per_atom": 37.56, "magnetic_order": "antiferromagnetic", "kind_of_order_is_decided_in_this_method": true, "net_moment_μB_per_formula_unit": 0.0, "formation_energy_with_spin_orbit_eV_per_atom": -0.891, "band_gap_with_spin_orbit_eV": 0.0, "states_at_fermi_level_with_spin_orbit_per_eV_per_atom": 0.34, "dimensions_of_bonding": 3, "is_polar": false, "nearest_neighbours_Å": {"Np–Te": 3.06, "Sn–Te": 3.13, "Rb–Te": 3.62}, "neighbours": {"Rb1": "6 Te (4 at 3.63 and 2 at 3.68 Å) [RbTe₆ octahedron, angles 76 to 104°]", "Rb2": "6 Te (2 at 3.62, 2 at 3.65 and 2 at 3.66 Å) [RbTe₆ octahedron, angles 76 to 104°]", "Np": "6 Te at 3.06 Å [NpTe₆ octahedron, angles 86 to 94°]", "Sn": "6 Te (4 at 3.13 and 2 at 3.14 Å) [SnTe₆ octahedron, angles 84 to 95°]", "Te1": "1 Np at 3.06 Å, 2 Sn at 3.13 Å and 3 Rb (2 at 3.65 and 1 at 3.68 Å)", "Te2": "1 Np at 3.06 Å, 2 Sn at 3.13 and 3.14 Å and 3 Rb (1 at 3.62, 1 at 3.63 and 1 at 3.66 Å)"}, "lowest_mixture_of_other_formulas": [{"formula": "Rb2SnTe3", "space_group": "Cmce", "share_of_atoms": 0.5, "formation_energy_eV_per_atom": -0.848, "structure_is_by_analogy": true}, {"formula": "RbNpTe2", "space_group": "R-3m", "share_of_atoms": 0.333, "formation_energy_eV_per_atom": -1.432, "structure_is_from": "Alexandria"}, {"formula": "SnTe", "space_group": "Fm-3m", "share_of_atoms": 0.167, "formation_energy_eV_per_atom": -0.283, "structure_is_from": "the Materials Project"}], "energy_above_that_mixture_meV_per_atom": 51}, "structure": {"cell": {"a": 7.891, "b": 13.677, "c": 8.757, "beta": 107.48}, "sites": [["Rb", "2a", 0, 0, 0], ["Rb", "4g", 0, 0.3295, 0], ["Np", "2d", 0, 0.5, 0.5], ["Sn", "4h", 0, 0.166, 0.5], ["Te", "4i", 0.2406, 0, 0.6993], ["Te", "8j", 0.2287, 0.337, 0.6979]], "relaxed_in": "r²SCAN+rVV10", "before_relaxation": {"source": "a calculated one from the Alexandria database", "space_group": "C2/m", "cell": {"a": 8.061, "b": 13.953, "c": 8.789, "beta": 107.76}, "sites": [["Rb", "2a", 0, 0, 0], ["Rb", "4g", 0, 0.327, 0], ["Np", "2d", 0, 0.5, 0.5], ["Sn", "4h", 0, 0.1655, 0.5], ["Te", "4i", 0.2492, 0, 0.6968], ["Te", "8j", 0.2233, 0.3413, 0.6947]]}}, "notes_on_the_results": {"notes": ["Through its 6 Te, Np shares edges with 6 Sn. Through its 6 Te, Sn shares edges with 3 Np and 3 Sn. That count leaves out Rb.", "Its Fermi level lies about 0.3 eV below a gap of about 0.3 eV, with 2 holes between them for every 24 atoms. DFT can miss strong correlation in the 5f bands of neptunium, so the real states at the Fermi level may be quite different."]}, "run_times": {"relaxation_and_ground_state": ["The learned potential PET-OMat, first guess at the structure, which DFT may not use (12 atoms): 11 s on 4 vCPUs (AMD EPYC).", "r²SCAN+rVV10 single point (12 atoms, 3×3×3 k-mesh, spin-polarised): 2.4 min on 4 vCPUs (Intel Xeon).", "r²SCAN+rVV10 single point, 9 runs (spin-polarised, light settings): from 52 s (12 atoms, 120 k-points) to 4.9 min (24 atoms, 64 k-points) on 16 vCPUs (Intel Xeon), summing to 21 min.", "r²SCAN+rVV10 relaxation, 4 runs (spin-polarised): from 6.8 min (12 atoms, 100 k-points, 8 steps) to 15 min (24 atoms, 120 k-points, 3 steps) on 16 vCPUs (Intel Xeon), summing to 37 min.", "r²SCAN+rVV10 single point with band energies (24 atoms, 120 k-points, bands at 152 k-points, spin-polarised): 4.4 min on 16 vCPUs (AMD EPYC).", "r²SCAN+rVV10 single point with density of states (24 atoms, 24 k-points, 192-point k-mesh for the density of states, spin-polarised): 5.2 min on 16 vCPUs (Intel Xeon).", "r²SCAN+rVV10+SOC single point with density of states (24 atoms, 24 k-points, 192-point k-mesh for the density of states): 69 min on 16 vCPUs (Intel Xeon).", "Together these used 37 vCPU-hours."]}}